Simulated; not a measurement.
{"formula": "GdRhSi3", "space_group": "I4mm", "property": "electric field gradients and quadrupole couplings", "method": {"name": "r²SCAN", "program": "dft", "known_error": "In our tests on 74 crystals, none a known magnet or with a U, 83 quadrupole couplings lay typically 10% from the measured ones, but small ones can be far off, and in four salts with nearly degenerate d orbitals Fe's Mössbauer splittings were mostly 1.6 to 3 times too large."}, "notes": ["The gradients are for atoms at rest. Vzz is the tensor's principal value of largest size. A coupling is the size of eQVzz/h, for the isotope's tabulated quadrupole moment Q (Stone, IAEA, INDC(NDS)-0833, 2021). A site's number counts its element's sites in the structure's order.", "Spin–orbit coupling is left out, which can move the gradients at and beside Gd. In our tests it moved some heavy elements' by next to nothing, and Bi's in Bi₂Se₃ by over half.", "The gradient at Gd is less sure than the known error says: in our tests on three metals, Gd's was 0.4 to 1.6 times the measured one.", "The gradients are those of the magnetic state, whose order, uneven filling of the orbitals or slight distortion can give a site a gradient or an asymmetry that the structure's symmetry forbids. Where it makes a site's atoms differ, the largest is given. An NQR line leaves out the hyperfine field of that order, which would split it.", "The remaining notes are on the crystal's structure and ground state.", "r²SCAN can choose the wrong magnetic order in a metal."], "caution": "Some of these results are doubtful; see the notes after them.", "values": {"sites": {"Gd": {"Vzz_1e21_V_per_m2": 4.06, "asymmetry": 0.0, "Vzz_axis": "along c (towards a neighbouring Rh)", "isotope": "155Gd", "quadrupole_coupling_size_MHz": 125, "highest_NQR_line_MHz": 62.3}, "Rh": {"Vzz_1e21_V_per_m2": -3.6, "asymmetry": 0.0}, "Si1": {"Vzz_1e21_V_per_m2": -3.7, "asymmetry": 0.0}, "Si2": {"Vzz_1e21_V_per_m2": 5.39, "asymmetry": 0.02}}}, "structure": {"cell": {"a": 4.169, "c": 9.785}, "sites": [["Gd", "2a", 0, 0, 0], ["Rh", "2a", 0, 0, 0.3446], ["Si", "2a", 0, 0, 0.5826], ["Si", "4b", 0, 0.5, 0.2336]], "relaxed_in": "r²SCAN", "starting_structure": "a calculated one from the Open Quantum Materials Database"}, "ground_state": {"method": "r²SCAN", "program": "dft", "energy_above_hull_meV_per_atom": 0, "magnetic_order": "antiferromagnetic"}, "notes_on_the_results": {"notes": ["At Rh, Si1 and Si2, a coarser mesh of k-points may change the gradient by up to a quarter, or by 0.04 × 10²¹ V/m² where it is small."]}, "run_times": {"this_property": ["r²SCAN single point with electric field gradients, 2 runs (10 atoms, spin-polarised): 31 s (1,152 k-points) and 54 s (2,352 k-points) on 16 vCPUs (AMD EPYC)."]}}